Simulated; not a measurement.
{"formula": "Rb3Ce2PuS6", "space_group": "C2/m", "property": "refractive index and optical absorption", "method": {"name": "r²SCAN+rVV10 by independent particles, moved to HSE06's gap, without excitons, local fields, phonons or spin–orbit coupling", "program": "dft", "known_error": "We have no test on magnets, and in our tests on 54 other crystals with direct gaps over 1.2 eV, it missed the refractive index measured below the gap by 3% on average."}, "notes": ["Spin–orbit coupling, which is left out, splits a partly filled f shell, and may change the gap and this spectrum markedly.", "The onsets share the error of HSE06's gap. We have no test on such magnets, and in our tests on four magnetic dioxides of actinides HSE06 missed the measured gap by 0.3 eV on average.", "Coordinates of k are in the reciprocal axes of the conventional cell.", "The remaining notes are on the crystal's structure and ground state.", "r²SCAN leaves the 4f electron of trivalent Ce at the Fermi level, which can make an insulator a metal. A partly filled 4f shell has several states in r²SCAN, and a calculation can end in one that is up to 0.1 eV per atom above the lowest.", "A partly filled 5f shell has several states in r²SCAN, and a calculation can end in one that is up to 0.1 eV per atom above the lowest, with another gap and another ranking of the magnetic orders.", "r²SCAN puts the filled 5f levels of plutonium too high and the empty ones too low, so the real gap may be much wider than r²SCAN's.", "r²SCAN+rVV10 can choose the wrong magnetic order, or give one to a crystal that really has none."], "caution": "Some of these results are doubtful; see the notes after them.", "structure": {"cell": {"a": 7.288, "b": 12.672, "c": 7.971, "beta": 107.81}, "sites": [["Rb", "2a", 0, 0, 0], ["Rb", "4g", 0, 0.3327, 0], ["Ce", "4h", 0, 0.1666, 0.5], ["Pu", "2d", 0, 0.5, 0.5], ["S", "4i", 0.2375, 0, 0.6981], ["S", "8j", 0.2298, 0.3353, 0.6977]], "relaxed_in": "r²SCAN+rVV10", "starting_structure": "a calculated one from the Alexandria database"}, "values": {"refractive_index_at_long_wavelengths": 2.02, "electronic_permittivity": 4.06, "refractive_index_at_589_nm": 2.08, "refractive_index_at_589_nm_by_polarisation": {"nearly perpendicular to the ab plane": 1.98, "at 3° from a": 2.12, "along b": 2.14}, "birefringence_at_long_wavelengths": 0.13, "birefringence_at_589_nm": 0.162, "abbe_number": 18, "onset_of_direct_absorption_at_1_per_μm_eV": 2.83, "onset_above_band_gap_eV": 0.23, "onset_of_direct_absorption_at_10_per_μm_eV": 4.42, "direct_absorption_at_589_nm_per_μm": 0, "efficiency_of_an_ideal_solar_cell_0.5_μm_thick_by_direct_absorption_percent": 4.3}, "ground_state": {"method": "r²SCAN+rVV10", "program": "dft", "energy_above_hull_meV_per_atom": 0, "magnetic_order": "ferromagnetic", "kind_of_order_is_decided_in_this_method": false}, "notes_on_the_results": {"notes": ["Every transition is moved up by 2.44 eV, which makes the least direct gap 2.83 eV, as in HSE06. The band gap in HSE06 is 2.60 eV, and without phonons nothing is absorbed between the two.", "The transition across r²SCAN+rVV10's least direct gap, at a point near k = (0.2, 0, 0.3), is forbidden or nearly so: its Kane energy 2|p|²/m is under 0.01 eV. No transition at that point up to 3.0 eV higher has a mean Kane energy of 1 eV.", "Some polarisation reaches 1 per μm at 2.83 eV, and each has done so by 3.03 eV. But they don't all reach it at once until 3.33 eV.", "Up to 10 eV, the mean ε₂, smoothed by 0.1 eV, has peaks of 1.2 at 5.4 eV and 5.0 at 6.6 eV.", "Sunlight (AM1.5G) offers 5.0 mA/cm² above the band gap of 2.60 eV, of which a film 500 nm thick on a mirror, with no reflection at its front, absorbs 2.1 by direct transitions. With only the radiative loss of a perfect absorber with that gap, a film's efficiency would be 4.3%. That is as uncertain as the absorption near the edge.", "The shift exceeds the gap that it corrects, so the strength of the absorption near the edge is uncertain. Where that absorption is strong, the index is uncertain too, even at long wavelengths. In a magnet one shift for all transitions is crude, and those within an ion's own shell, which colour many such crystals, are missing. With Pu, spin–orbit coupling could lower the edge by anything from almost nothing to about 1.2 eV, and no value from this spectrum is corrected for that. If p, d or f levels of Pu form a band edge, spin–orbit coupling mixes them, which can brighten a weak or forbidden transition, though not one that parity forbids, and can shrink the spread between polarisations. r²SCAN+rVV10 misplaces the f levels of Ce and Pu, so the transitions from or to them are unreliable.", "The remaining notes are on the crystal's structure and ground state.", "The ground state's moments on plutonium are the spins alone, without the orbital moments that spin–orbit coupling brings. The real moments on plutonium, and their order, may be quite different, or they may vanish.", "The magnetic order is undecided, since the lowest states are too close to rank with confidence."]}, "run_times": {"this_property": ["HSE06 single point with band energies, 2 runs (12 atoms, 3×3×3 k-mesh, bands at 7 k-points, spin-polarised): 7.0 to 9.1 min each on 16 vCPUs (Intel Xeon).", "PBEsol+U single point, with its SCF unconverged (12 atoms, 8 k-points, spin-polarised): 32 s on 4 vCPUs (Intel Xeon).", "PBEsol+U single point, 2 runs (12 atoms, 8 k-points, spin-polarised): 17 s to 3.6 min each on 4 vCPUs (Intel Xeon).", "PBEsol+U search for the lowest filling of the orbitals (12 atoms, 8 k-points, spin-polarised, light settings): 76 s on 4 vCPUs (Intel Xeon).", "r²SCAN+rVV10 single point with independent-particle optics, 2 runs (12 atoms, 108 k-points, spin-polarised): 2.2 min (1 k-point for the optics, 52 empty bands) and 11 min (98 empty bands, k·p interpolation between the k-points) on 16 vCPUs.", "Together these used 8.3 vCPU-hours."]}}